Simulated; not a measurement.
{"formula": "LiBaCeO3", "space_group": "Cmcm", "property": "refractive index and optical absorption", "method": {"name": "r²SCAN+U by independent particles, moved to HSE06's gap, without excitons, local fields, phonons or spin–orbit coupling", "program": "dft", "known_error": "We have no test on magnets, and in our tests on 54 other crystals with direct gaps over 1.2 eV, it missed the refractive index measured below the gap by 3% on average."}, "notes": ["Spin–orbit coupling, which is left out, splits a partly filled f shell, and may change the gap and this spectrum markedly.", "The onsets share the error of HSE06's gap. We have no test on such magnets, and in our tests on 44 magnetic insulators of 3d metals HSE06 missed the measured gap by 0.7 eV on average.", "The remaining notes are on the crystal's structure and ground state.", "In our tests on UO₂, CeO₂ and CeF₃, the gap in r²SCAN+U was about 1 to 3 eV too narrow (against the measured gaps in Chen and Kaltsoyannis, J. Phys. Chem. C 126, 11426, 2022; Lukens et al., Chemical Science, 2023; and Itoh et al., Journal of Luminescence, 2009).", "r²SCAN+U can choose the wrong magnetic order, or give one to a crystal that really has none."], "caution": "Some of these results are doubtful; see the notes after them.", "structure": {"cell": {"a": 3.621, "b": 11.587, "c": 9.184}, "sites": [["Li", "4c", 0, 0.4703, 0.25], ["Ba", "4c", 0, 0.745, 0.25], ["Ce", "4a", 0, 0, 0], ["O", "4c", 0, 0.0636, 0.25], ["O", "8f", 0, 0.3789, 0.079]], "relaxed_in": "r²SCAN+U (U = 1 eV on Ce)", "starting_structure": "a calculated one from the Alexandria database"}, "values": {"refractive_index_at_long_wavelengths": 1.93, "electronic_permittivity": 3.71, "refractive_index_at_589_nm": 1.98, "refractive_index_at_589_nm_by_polarisation": {"along a": 2.02, "along b": 1.96, "along c": 1.96}, "birefringence_at_long_wavelengths": 0.049, "birefringence_at_589_nm": 0.055, "abbe_number": null, "onset_of_direct_absorption_at_1_per_μm_eV": 2.56, "onset_above_band_gap_eV": 0.66, "onset_of_direct_absorption_at_10_per_μm_eV": 6.3, "direct_absorption_at_589_nm_per_μm": 0.91, "efficiency_of_an_ideal_solar_cell_0.5_μm_thick_by_direct_absorption_percent": 14.8}, "ground_state": {"method": "r²SCAN+U", "program": "dft", "energy_above_hull_meV_per_atom": 18, "magnetic_order": "antiferromagnetic"}, "notes_on_the_results": {"notes": ["Every transition is moved up by 1.37 eV, which makes the least direct gap 1.92 eV, as in HSE06. That is also its band gap, to within 0.02 eV.", "The transition across r²SCAN+U's least direct gap is weak: its Kane energy 2|p|²/m is 0.03 eV, as a mean over polarisations (0.00 along a, 0.00 along b and 0.08 along c). No transition at that point up to 3.0 eV higher has a mean Kane energy of 1 eV.", "Direct absorption that is under 1 per μm, but can still matter in a thick piece, begins at the least direct gap of 1.92 eV.", "Some polarisation reaches 1 per μm at 1.94 eV, and at 2.94 eV all of them do, a spread of 1.00 eV. By axis, it is first reached at 2.93 eV along a, 2.75 eV along b and 1.94 eV along c. In between, the strongest absorption falls back to 1.3 per μm, at 2.90 eV.", "Up to 9 eV, the mean ε₂, smoothed by 0.1 eV, has peaks of 0.46 at 3.9 eV and 5.4 at 7.8 eV.", "Light of 589 nm lies above the direct gap, so the index there is the real part of a complex one, which we haven't tested and which can change fast with the wavelength. The mean index doesn't rise from 656 nm to 486, where it is 1.99 and 1.98, so it has no Abbe number.", "Sunlight (AM1.5G) offers 17.0 mA/cm² above the band gap of 1.90 eV, of which a film 500 nm thick on a mirror, with no reflection at its front, absorbs 10.1. With only the radiative loss of a perfect absorber with that gap, a film's efficiency would be 14.8%. That is as uncertain as the absorption near the edge.", "The shift exceeds the gap that it corrects, so the strength of the absorption near the edge is uncertain. Where that absorption is strong, the index is uncertain too, even at long wavelengths. In a magnet one shift for all transitions is crude, and those within an ion's own shell, which colour many such crystals, are missing. r²SCAN+U misplaces the f levels of Ce, so the transitions from or to them are unreliable.", "The order of its spins splits polarisations that the given structure makes alike, so the spread of the onsets is unsure, and the birefringence may owe something to that order."]}, "run_times": {"this_property": ["HSE06 single point with band energies (24 atoms, 24 k-points, bands at 4 k-points, spin-polarised): 12 min on 16 vCPUs (AMD EPYC).", "r²SCAN+U single point with independent-particle optics, 2 runs (24 atoms, 96 k-points, spin-polarised): 98 s (1 k-point for the optics, 100 empty bands) and 63 min (147 empty bands, k·p interpolation between the k-points) on 16 vCPUs (Intel Xeon).", "Together these used 21 vCPU-hours."]}}